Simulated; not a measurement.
{"formula": "RbAuH4", "space_group": "C2/c", "property": "orbital make-up of the electronic states", "method": {"name": "r²SCAN, with Löwdin's projections of the states", "program": "our DFT code", "known_error": "In our tests on 61 crystals, our DFT code and VASP agreed within 0.05 eV on a centre and 1 point on a share nine times in ten, but another choice of orbitals often changes a share by 10 to 60% of itself, and typically moves a centre by 0.1 eV, or by 0.3 for an early metal's d and 0.7 for a metal's p."}, "notes": ["Our DFT code projects the states on free atoms' orbitals, made orthogonal by Löwdin's method, and our own script averages over energy, so counts and shares are approximate.", "A shell's centre is the mean energy of the middle 80% of its filled states, over all its element's atoms, and its marks are the means around their 10% and 90% points. Its count includes its share of the bonds, so a formally empty shell has one too.", "Energies are from the valence-band top, and states are counted down to −12 eV, or −17 for Rb 4p. A shell may have gaps between its marks, so its centre is a mean and needn't be a level. Weight in a distant band can pull a mark far out, and the centre too.", "The shares of the highest filled and the lowest empty state are means over any states that are degenerate with them. Those within 0.3 eV can differ, since a flatter band nearby can outweigh that state.", "These states are calculated without spin–orbit coupling, which would split Au 5d and Rb 4p.", "The remaining notes are on the crystal's structure and ground state.", "The gap in r²SCAN is typically 20 to 30% too narrow, by our tests."], "caution": "Some of these results are doubtful; see the notes after them.", "structure": {"cell": {"a": 10.092, "b": 5.33, "c": 8.109, "beta": 108.58}, "sites": [["Rb", "4e", 0, 0.2167, 0.25], ["Au", "4c", 0.25, 0.25, 0], ["H", "8f", 0.0819, 0.2962, 0.929], ["H", "8f", 0.2247, -0.0006, 0.1016]], "relaxed_in": "r²SCAN", "starting_structure": "a calculated one, made by putting other elements into a structure from the Materials Project or the Crystallography Open Database and relaxing it with the learned potential PET-OMat"}, "values": {"filled_shells": {"Rb 4p": {"electrons_per_atom": 6.0, "centre_eV": -9.03, "lower_mark_eV": -9.1, "upper_mark_eV": -9.0}, "Au 5d": {"electrons_per_atom": 9.4, "centre_eV": -2.77, "lower_mark_eV": -5.4, "upper_mark_eV": -1.7}, "H 1s": {"electrons_per_atom": 1.3, "centre_eV": -1.67, "lower_mark_eV": -5.3, "upper_mark_eV": -0.3}}, "shares_within_0.3_eV_of_the_valence_band_top_percent": {"H 1s": 93, "Au 5d": 2, "the rest": 5}, "shares_within_0.3_eV_of_the_conduction_band_bottom_percent": {"H 1s": 35, "Au 5d": 9, "the rest": 56}, "shares_of_the_highest_filled_state_percent": {"H 1s": 96, "the rest": 4}, "shares_of_the_lowest_empty_state_percent": {"H 1s": 37, "Au 5d": 9, "the rest": 54}}, "ground_state": {"method": "r²SCAN", "program": "our DFT code", "energy_above_hull_meV_per_atom": 35, "magnetic_order": "none"}, "notes_on_the_results": {"notes": ["The highest energy at which Rb 4p holds most of the states is −8.90 eV, and the next band begins 3.20 eV above that.", "The rest of the states lies in shells that aren't named, such as most elements' outer s, or in no orbital, as between the atoms. At the conduction-band bottom it is so large that the named shells are a poor description. Most metals' empty p shells aren't projected on, so their neighbours' counts and shares take in part of that weight."]}, "run_times": {"this_property": ["Our DFT code, r²SCAN single point with density of states (12 atoms, 144 k-points, 1,152-point k-mesh for the density of states): 25 s on 16 vCPUs (Intel Xeon)."]}}